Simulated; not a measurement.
{"molecule": "Mo(allyl)3", "what": "How tris(allyl)molybdenum ionises, takes up an electron and breaks into ions, in the gas", "formula": "C9H15Mo", "ligands": {"allyl": "allyl"}, "about": "Each species is calculated as one molecule in vacuum, in its lowest form found. Molecules are chosen to fill series, and some have never been made.", "series": ["The ions of M(allyl)3, in the gas", "The ions of MoX3, in the gas", "The ions of Mo(allyl)ₙ, in the gas", "Ions by the loss of allyl from M(allyl)3, in the gas", "Ions by the loss of X from MoX3, in the gas", "Ions by the loss of allyl from Mo(allyl)ₙ, in the gas"], "method": {"program": "PySCF 2.15.1, with density fitting. Our own code converges most of its orbitals, by direct minimisation, moves the atoms, and does some of its sums in a faster order.", "structures": "Relaxed in ωB97X-D3(BJ) and def2-TZVP (def2-SVP on C and H past 12 atoms), with core potentials beyond Kr, and with diffuse s and p functions for an anion. Differences of its forces gave the harmonic vibrations. Hirshfeld's charges and spins rest on spherical, spin-restricted Hartree–Fock atoms in their ground configurations, with fractional fillings.", "search": "A neutral's shapes, conformers and spins were searched with the learned potential OrbMol-v2, and then with DFT. Each ion was relaxed in its likely spins, first in def2-SVP, from the neutral's structure, from forms that the potential proposed and, with up to 8 atoms, from stretched and bent ones. It's the lowest form that any start reached, even if its bonds changed. Other isomers weren't searched for, and may lie lower.", "energies": "Differences of single points on those structures, with all electrons and scalar relativity (X2C), in x2c-TZVPPall with diffuse s, p and d functions (on H, x2c-TZVPall with a diffuse s). Each electronic state is the lowest found in ωB97X-D3(BJ), and the other methods start from it. Open shells are unrestricted, and so is a singlet where that was found to lower it. The main method is ωB97M-V, whose VV10 term is added after convergence, and B2GP-PLYP is a double hybrid. Each species has the spin that is lowest in ωB97M-V, unless all three other functionals put another lower. PBE0, and r²SCAN more so, tend to spread a hole or an extra electron too widely, which makes such ions too stable. An anion counts only if it holds its electron, in ωB97M-V and at its own structure, since the energy of one that doesn't depends on the basis.", "shared_terms": "Every method's value includes the same spin–orbit shift, from two-component X2C with Boettger's screening, in a split-valence basis, with 30% exact and 70% non-collinear Slater exchange, whose spin part is scaled where a transition metal's spin would otherwise change. In tests that scaling itself lowered a state by up to 0.14 eV (2% of an ionisation energy), and which states had it isn't recorded. The shift can also miss much of a degenerate level's lowering, which matters most in small radicals of heavy metals. Adiabatic values and thresholds are for 0 K, with the same unscaled zero-point energies. Vertical ones have none. An affinity is positive where the anion lies below the neutral.", "neutrals_whose_search_was_refined_in_PBE0-D3(BJ)_in_dft": ["allyl"]}, "checks_against_measurements": ["On 24 measured vertical ionisation energies of transition metals' compounds (d⁰ and d¹⁰ halides and oxides, metallocenes and two carbonyls), ωB97M-V is off by a mean of 0.22 eV (2.3%), which passes the limit of 5% that was set beforehand, as do its trends. It had no case like this one, so this counts as unchecked.", "On 23 measured adiabatic ionisation energies of transition metals' compounds (small oxides, carbonyls, Cp compounds and three monofluorides), ωB97M-V is off by a mean of 0.22 eV (2.9%), which passes the limit of 5% that was set beforehand, as do its trends. It had no case like this one, so this counts as unchecked.", "On 36 measured adiabatic electron affinities of transition metals' compounds (mostly oxides and carbonyls, with only two halides), ωB97M-V is off by a mean of 0.20 eV (9.8%), which passes the limit of 12% that was set beforehand, as do its trends. It had no case like this one, so this counts as unchecked.", "On 14 measured vertical detachment energies (two thirds of them of metal halides' closed-shell anions), ωB97M-V is off by a mean of 0.13 eV (2.7%), but that is too few to judge. It gave no value for 1 more. Its mean signed error is -2.0%, and its largest is 0.22 eV. Its differences between related molecules are 17% off, and 5 of the 5 that are clearly not zero have the right sign. The other methods' mean errors are PBE0-D3(BJ) 11.1% on 14, r²SCAN-D4 15.0% on 14, B2GP-PLYP-D3(BJ) 5.4% on 14, CCSD(T) 1.2% on 14.", "On 16 measured thresholds of dissociative ionisation (of halomethanes, three hydrides and three carbonyls), ωB97M-V is off by a mean of 0.25 eV (2.1%), which passes the limit of 3% that was set beforehand, as do its trends. It had no case like this one, so this counts as unchecked.", "Vertical affinities and the other thresholds have no check of their own."], "check_of_the_search": "120 of these molecules, of up to 25 atoms, were drawn at random and calculated again from other starts, with twice the search. Of 63 main-group ones, 59 kept their ionisation energies and adiabatic affinity within 0.05 eV (about 0.5% of an ionisation energy), and in 1 a value changed by over 0.2 eV or only one search found the ion. Of 57 with a transition metal, 54 kept their ionisation energies and adiabatic affinity within 0.05 eV (about 0.5% of an ionisation energy), and in none a value changed by over 0.2 eV or only one search found the ion.", "check_in_a_second_code": "Psi4 1.11 repeated ωB97M-V's single points for 56 small molecules drawn at random, from its own first guess and with no search for the electronic state. Of 99 adiabatic ionisation energies and affinities, 88 agree within 0.02 eV (about 0.2% of an ionisation energy, or 1% of an affinity), and 9 differ by over 0.1 eV. In 8 of those Psi4's total energies are the higher, as they would be if it stopped in a higher state. The median difference is 0.3 meV. ", "doubts": ["Some of these results are doubtful; see the notes after them."], "ionisation": {"vertical_ionisation_energy": {"eV": {"ωB97M-V": 6.89, "PBE0-D3(BJ)": 6.86, "r²SCAN-D4": 6.86, "B2GP-PLYP-D3(BJ)": 7.04}, "agreement": "They agree on its sign, and span 0.18 eV (3% of ωB97M-V's).", "of_which_eV": {"spin–orbit": 0.0}}, "adiabatic_ionisation_energy": {"eV": {"ωB97M-V": 6.38, "PBE0-D3(BJ)": 6.36, "r²SCAN-D4": 6.33, "B2GP-PLYP-D3(BJ)": 6.21}, "agreement": "They agree on its sign, and span 0.17 eV (3% of ωB97M-V's).", "of_which_eV": {"zero-point": 0.07, "spin–orbit": 0.0}}, "the_ion's_relaxation_from_the_neutral's_structure_in_ωB97M-V_eV": -0.58, "the_orbital_that_is_emptied_in_ωB97M-V": {"percent_on": {"Mo 4d": 63, "C 2p": 28, "H 1s": 6}, "rms_radius_Å": 1.7, "without_that_electron_it_is_a": "triplet"}}, "attachment": {"vertical_electron_affinity": {"eV": {"ωB97M-V": 0.98, "PBE0-D3(BJ)": 0.98, "r²SCAN-D4": 1.02, "B2GP-PLYP-D3(BJ)": 1.19}, "agreement": "They agree on its sign, and span 0.21 eV (21% of ωB97M-V's).", "of_which_eV": {"spin–orbit": 0.0}}, "adiabatic_electron_affinity": {"eV": {"ωB97M-V": 1.27, "PBE0-D3(BJ)": 1.29, "r²SCAN-D4": 1.32, "B2GP-PLYP-D3(BJ)": 1.53}, "agreement": "They agree on its sign, and span 0.26 eV (20% of ωB97M-V's).", "of_which_eV": {"zero-point": 0.07, "spin–orbit": 0.0}}, "anion's_vertical_detachment_energy": {"eV": {"ωB97M-V": 1.74, "PBE0-D3(BJ)": 1.75, "r²SCAN-D4": 1.77, "B2GP-PLYP-D3(BJ)": 1.99}, "agreement": "They agree on its sign, and span 0.25 eV (14% of ωB97M-V's).", "of_which_eV": {"spin–orbit": 0.0}}, "the_ion's_relaxation_from_the_neutral's_structure_in_ωB97M-V_eV": -0.22, "the_extra_electron's_orbital_in_the_relaxed_anion_in_ωB97M-V": {"percent_on": {"Mo 4d": 63, "C 2p": 26, "H 1s": 7}, "rms_radius_Å": 1.7, "without_that_electron_it_is_a": "doublet"}}, "breaking": {"a_threshold_is": "The least energy that an electron has to bring, for two parts at rest in their lowest forms. An ion can appear later than that, since no barrier or rate of breaking is calculated, and attachment happens only at the molecule's resonances, which aren't calculated either. A negative threshold means that the step gives out energy. To break a bond into neutrals or an ion pair, an electron usually has to excite the molecule first, which can take several eV more than the energy given. Only the breaks that are listed were calculated, and another, such as one within a ligand or the loss of H2 or HX, may need less.", "breaks": [{"parts": [{"species": "Mo(allyl)2", "name": "bis(allyl)molybdenum", "spins": {"Mo(allyl)2": "triplet", "Mo(allyl)2⁺": "quartet", "Mo(allyl)2⁻": "quartet"}, "in_ωB97M-V_eV": {"adiabatic ionisation energy": 6.17, "adiabatic electron affinity": 0.84}}, {"species": "allyl", "name": "allyl radical", "spins": {"allyl": "doublet", "allyl⁺": "singlet", "allyl⁻": "singlet"}, "in_ωB97M-V_eV": {"adiabatic ionisation energy": 8.01, "adiabatic electron affinity": 0.49}}], "thresholds": [{"bond dissociation energy at 0 K": "Mo(allyl)3 → Mo(allyl)2 + allyl", "eV": {"ωB97M-V": 2.69, "PBE0-D3(BJ)": 2.52, "r²SCAN-D4": 2.45, "B2GP-PLYP-D3(BJ)": 2.81}, "agreement": "They agree on its sign, and span 0.36 eV (13% of ωB97M-V's).", "of_which_eV": {"zero-point": -0.15, "spin–orbit": 0.0}}, {"dissociative ionisation": "e⁻ + Mo(allyl)3 → Mo(allyl)2⁺ + allyl + 2 e⁻", "eV": {"ωB97M-V": 8.86, "PBE0-D3(BJ)": 8.75, "r²SCAN-D4": 8.69, "B2GP-PLYP-D3(BJ)": 9.16}, "agreement": "They agree on its sign, and span 0.47 eV (5% of ωB97M-V's).", "of_which_eV": {"zero-point": -0.15, "spin–orbit": 0.0}, "dissociation_energy_of_Mo(allyl)3⁺_into_these_in_ωB97M-V_eV": 2.48}, {"dissociative ionisation": "e⁻ + Mo(allyl)3 → Mo(allyl)2 + allyl⁺ + 2 e⁻", "eV": {"ωB97M-V": 10.7, "PBE0-D3(BJ)": 10.7, "r²SCAN-D4": 10.76, "B2GP-PLYP-D3(BJ)": 10.78}, "agreement": "They agree on its sign, and span 0.08 eV (1% of ωB97M-V's).", "of_which_eV": {"zero-point": -0.09, "spin–orbit": 0.0}, "dissociation_energy_of_Mo(allyl)3⁺_into_these_in_ωB97M-V_eV": 4.32}, {"dissociative attachment": "e⁻ + Mo(allyl)3 → Mo(allyl)2⁻ + allyl", "eV": {"ωB97M-V": 1.85, "PBE0-D3(BJ)": 1.73, "r²SCAN-D4": 1.7, "B2GP-PLYP-D3(BJ)": 2.06}, "agreement": "They agree on its sign, and span 0.36 eV (19% of ωB97M-V's).", "of_which_eV": {"zero-point": -0.27, "spin–orbit": 0.0}, "dissociation_energy_of_Mo(allyl)3⁻_into_these_in_ωB97M-V_eV": 3.12}, {"dissociative attachment": "e⁻ + Mo(allyl)3 → Mo(allyl)2 + allyl⁻", "eV": {"ωB97M-V": 2.21, "PBE0-D3(BJ)": 2.12, "r²SCAN-D4": 2.11, "B2GP-PLYP-D3(BJ)": 2.34}, "agreement": "They agree on its sign, and span 0.23 eV (10% of ωB97M-V's).", "of_which_eV": {"zero-point": -0.23, "spin–orbit": 0.0}, "dissociation_energy_of_Mo(allyl)3⁻_into_these_in_ωB97M-V_eV": 3.48}, {"ion pair": "e⁻ + Mo(allyl)3 → Mo(allyl)2⁺ + allyl⁻ + e⁻", "eV": {"ωB97M-V": 8.38, "PBE0-D3(BJ)": 8.34, "r²SCAN-D4": 8.35, "B2GP-PLYP-D3(BJ)": 8.69}, "agreement": "They agree on its sign, and span 0.35 eV (4% of ωB97M-V's).", "of_which_eV": {"zero-point": -0.23, "spin–orbit": 0.0}}]}], "notes": ["In ωB97M-V the lowest dissociative ionisation here is e⁻ + Mo(allyl)3 → Mo(allyl)2⁺ + allyl + 2 e⁻, at 8.86 eV. It's the lowest in the other methods too.", "In ωB97M-V the lowest dissociative attachment here is e⁻ + Mo(allyl)3 → Mo(allyl)2⁻ + allyl, at 1.85 eV. It's the lowest in the other methods too."]}, "structures": [{"species": "Mo(allyl)3", "spin": "doublet", "⟨S²⟩_in_ωB97M-V": 0.76, "spins_relaxed": ["doublet", "quartet"], "starts_relaxed": {"by the learned potential": 74, "by DFT": 5}, "in_ωB97X-D3(BJ)": {"parts": [{"part": "Mo", "count": 1, "Hirshfeld_charge_e": 0.52, "Hirshfeld_spin": 0.81}, {"part": "allyl", "count": 1, "distances_Å": {"Mo–C": [2.262, 2.263, 2.32]}, "Hirshfeld_charge_e": -0.12, "Hirshfeld_spin": 0.1}, {"part": "allyl", "count": 1, "distances_Å": {"Mo–C": [2.216, 2.217, 2.238]}, "Hirshfeld_charge_e": -0.21, "Hirshfeld_spin": 0.04}, {"part": "allyl", "count": 1, "distances_Å": {"Mo–C": [2.186, 2.194, 2.196]}, "Hirshfeld_charge_e": -0.21, "Hirshfeld_spin": 0.05}], "angles_degrees": {"allyl–Mo–allyl": [103, 114, 142]}, "zero_point_energy_eV": 5.784, "atoms_Å": "Mo 0.000 0.000 0.000; C -0.762 0.481 2.074; C -1.599 1.189 1.188; C -2.198 0.526 0.098; H -1.025 -0.565 2.303; H -0.202 0.998 2.855; H -1.517 2.283 1.153; H -2.757 1.078 -0.660; H -2.518 -0.519 0.245; C -0.102 -1.665 -1.460; C 1.204 -1.658 -0.901; C 1.327 -1.700 0.514; H -0.863 -2.314 -0.998; H -0.230 -1.517 -2.535; H 2.070 -1.425 -1.524; H 0.641 -2.351 1.077; H 2.311 -1.578 0.975; C 1.644 1.415 0.334; C 1.492 1.190 -1.065; C 0.213 1.448 -1.637; H 1.188 2.307 0.782; H 2.571 1.092 0.817; H 2.266 0.674 -1.635; H 0.035 1.151 -2.674; H -0.340 2.342 -1.322"}}, {"species": "Mo(allyl)3⁺", "spin": "singlet", "spins_relaxed": ["singlet", "triplet"], "electronic_energies_of_other_low_spins_over_this_one_eV": {"triplet": {"ωB97M-V": 0.0, "PBE0-D3(BJ)": 0.03, "r²SCAN-D4": 0.05, "B2GP-PLYP-D3(BJ)": 0.3}}, "starts_relaxed": {"by the learned potential": 52, "by DFT": 4}, "in_ωB97X-D3(BJ)": {"parts": [{"part": "Mo", "count": 1, "Hirshfeld_charge_e": 0.64}, {"part": "allyl", "count": 1, "distances_Å": {"Mo–C": [2.178, 2.297, 2.362]}, "Hirshfeld_charge_e": 0.17}, {"part": "allyl", "count": 1, "distances_Å": {"Mo–C": [2.124, 2.258, 2.324]}, "Hirshfeld_charge_e": 0.13}, {"part": "allyl", "count": 1, "distances_Å": {"Mo–C": [2.163, 2.185, 2.229]}, "Hirshfeld_charge_e": 0.06}], "angles_degrees": {"allyl–Mo–allyl": [106, 110, 135]}, "zero_point_energy_eV": 5.857, "atoms_Å": "Mo 0.000 0.000 0.000; C -0.688 0.090 2.065; C -1.402 1.181 1.490; C -2.050 0.996 0.281; H -1.207 -0.885 2.046; H -0.065 0.245 2.948; H -1.166 2.205 1.806; H -2.494 1.820 -0.282; H -2.423 -0.015 0.015; C 0.064 -1.947 -0.847; C 1.410 -1.708 -0.441; C 1.586 -1.428 0.920; H -0.586 -2.555 -0.196; H -0.189 -2.002 -1.914; H 2.202 -1.540 -1.173; H 0.956 -1.937 1.656; H 2.558 -1.112 1.298; C 1.731 1.312 0.502; C 1.565 1.230 -0.902; C 0.288 1.640 -1.380; H 1.243 2.138 1.035; H 2.654 0.969 0.966; H 2.289 0.719 -1.541; H 0.010 1.390 -2.414; H -0.158 2.568 -1.009"}}, {"species": "Mo(allyl)3⁻", "spin": "singlet", "spins_relaxed": ["singlet", "triplet"], "starts_relaxed": {"by the learned potential": 58, "by DFT": 5}, "in_ωB97X-D3(BJ)": {"parts": [{"part": "Mo", "count": 1, "Hirshfeld_charge_e": 0.47}, {"part": "allyl", "count": 1, "distances_Å": {"Mo–C": [2.144, 2.181, 2.181]}, "Hirshfeld_charge_e": -0.59}, {"part": "allyl", "count": 1, "distances_Å": {"Mo–C": [2.237, 2.238, 2.239]}, "Hirshfeld_charge_e": -0.46}, {"part": "allyl", "count": 1, "distances_Å": {"Mo–C": [2.211, 2.234, 2.234]}, "Hirshfeld_charge_e": -0.42}], "angles_degrees": {"allyl–Mo–allyl": [104, 107, 149]}, "zero_point_energy_eV": 5.713, "atoms_Å": "Mo 0.000 0.000 0.000; C -0.680 0.519 2.006; C -1.356 1.320 1.009; C -2.109 0.553 0.041; H -1.238 -0.340 2.427; H -0.041 1.011 2.749; H -1.235 2.409 0.940; H -2.608 1.071 -0.786; H -2.697 -0.304 0.423; C -0.045 -1.642 -1.519; C 1.263 -1.587 -0.948; C 1.402 -1.679 0.471; H -0.779 -2.338 -1.078; H -0.174 -1.488 -2.596; H 2.120 -1.298 -1.566; H 0.743 -2.374 1.017; H 2.390 -1.553 0.929; C 1.608 1.506 0.369; C 1.454 1.307 -1.033; C 0.173 1.541 -1.608; H 1.149 2.377 0.852; H 2.550 1.175 0.825; H 2.243 0.818 -1.613; H 0.026 1.237 -2.652; H -0.413 2.416 -1.303"}}], "notes_on_the_results": {"doubts": ["The triplet of Mo(allyl)3⁺ lies too close to its singlet to be sure of its spin.", "The quintet of Mo(allyl)2 lies too close to its triplet to be sure of its spin.", "The methods disagree on the spin of Mo(allyl)2⁻: the doublet is lower in B2GP-PLYP-D3(BJ), by up to 0.05 eV. The relaxed Mo(allyl)2⁻ is taken as the quartet in every method."]}, "run_times": ["search over shapes, conformers and spins, with the learned potential OrbMol-v2, 2 runs (17 to 25 atoms): 160 to 318 s each on 4 vCPUs (AMD EPYC).", "ωB97X-D3(BJ) relaxations of a neutral species, with its vibrations, and its single points in four functionals and with spin–orbit coupling, and its ions at that structure, its Hartree–Fock orbitals and its dipole in small fields, in PySCF (25 atoms): 2,648 s on 16 vCPUs (AMD EPYC).", "search over the ions' shapes, conformers and spins, with the learned potential OrbMol-v2, 3 runs (8 to 25 atoms): 38 to 466 s each on 4 vCPUs (AMD EPYC, Intel Xeon).", "ωB97X-D3(BJ) relaxations of a cation, with its vibrations, and its single points in four functionals and with spin–orbit coupling, in PySCF (25 atoms): 1,640 s on 16 vCPUs (AMD EPYC).", "ωB97X-D3(BJ) relaxations of an anion, with its vibrations, and its single points in four functionals and with spin–orbit coupling, in PySCF (25 atoms): 2,326 s on 16 vCPUs (AMD EPYC).", "ωB97X-D3(BJ) relaxations of a neutral species, with its vibrations, and its single points in four functionals and with spin–orbit coupling, and its ions at that structure, its Hartree–Fock orbitals and its dipole in small fields, in PySCF (17 atoms): 2,290 s on 8 vCPUs (Intel Xeon).", "ωB97X-D3(BJ) relaxations of a cation, with its vibrations, and its single points in four functionals and with spin–orbit coupling, in PySCF (17 atoms): 1,237 s on 8 vCPUs (AMD EPYC).", "ωB97X-D3(BJ) relaxations of an anion, with its vibrations, and its single points in four functionals and with spin–orbit coupling, in PySCF (17 atoms): 1,588 s on 8 vCPUs (Intel Xeon).", "ωB97X-D3(BJ) relaxations of a neutral species, with its vibrations, and its single points in four functionals and with spin–orbit coupling, and its ions at that structure, its Hartree–Fock orbitals and its dipole in small fields, in PySCF (8 atoms): 275 s on 4 vCPUs (AMD EPYC).", "ωB97X-D3(BJ) relaxations of a cation, with its vibrations, and its single points in four functionals and with spin–orbit coupling, in PySCF (8 atoms): 130 s on 4 vCPUs (AMD EPYC).", "ωB97X-D3(BJ) relaxations of an anion, with its vibrations, and its single points in four functionals and with spin–orbit coupling, in PySCF (8 atoms): 205 s on 4 vCPUs (AMD EPYC)."]}